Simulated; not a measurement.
{"material": "amorphous Sb₂₂S₆₀Se₁₈", "family": "infrared chalcogenide glasses", "design": {"base": "S", "second": "Se", "second_percent": 18, "third": "Sb", "third_percent": 22, "fourth": null, "fourth_percent": 0}, "nominal_atomic_percent": {"S": 60.0, "Sb": 22.0, "Se": 18.0}, "method": "One cell of this glass. A learned potential (a NEP) made a melt of about 100 atoms at 1400 K. The DFT code then cooled it on r²SCAN+rVV10's own forces, from 1200 to 300 K at 14 K/ps under 0.3 GPa, at Γ, with large-core PAW datasets, a cutoff of 300 eV, a smearing of 0.15 eV, steps of 7 fs and a loose convergence of the electrons. It then relaxed the atoms and the volume at 0 K, with its usual datasets. One cell's values scatter about the glass's. The load was chosen to bring six trial glasses near their measured densities when a learned potential cooled them. So fast a quench leaves more disorder than a real glass has, and the composition may really crystallise or unmix. The DFT code calculated the cells in r²SCAN+rVV10 at Γ, without spin. A cell counts as relaxed if no force is over 0.15 eV/Å. A learned potential proposes how the ions follow a strain or a field, and directions in which it slides are pinned. That can leave one cell's modulus a fifth too high. The moduli are Voigt's averages, an upper bound. Neighbours are counted within 0.4 Å of the sum of their covalent radii but not across four-membered rings, and their means are over the atoms. The mean bond length averages each kind of bond's median. The formation energy is from the elements' crystals, in the same build and at the same cutoff but on their own k-meshes, with no correction. The electrons' responses are plain r²SCAN's. ε∞ and the Born charges are by perturbation theory, on a shifted 2×2×2 mesh. The spectrum is the DFT code's, of independent electrons on a 2×2×2 mesh, with the empty bands raised by HSE06's shift. Tauc's line is fitted where α is 100,000 to 400,000 per cm. The index is at 1550 nm, from that spectrum alone. The index leaves out the defects' absorption, below the Tauc gap or under 0.25 eV in r²SCAN. From that cut up to the foot of the range of Tauc's fit, or to 0.2 eV above the cut if that is higher, ε₂ is capped by a curve of Tauc's form, (1 − cut/E)², which is scaled to meet the spectrum there, so that ε₂ falls to zero with no step. That shape is a choice. The cut, and the share of ε₂ that the cap keeps, are the whole glass's. A nearly gapless cell's index can be a fifth from the others'. In plain r²SCAN this cell's gap is 1.53 eV at Γ, but 1.44 eV on the spectrum's mesh, so a gap at Γ overstates its band gap.", "check_against_measurements": "None of these values has been checked against measurements.", "atoms_in_the_cell": {"S": 60, "Sb": 22, "Se": 18}, "density_g_per_cm3": 3.472, "youngs_modulus_gpa": null, "mean_coordination": 2.26, "mean_bond_length_angstrom": 2.359, "formation_energy_ev_per_atom": -0.066, "static_dielectric_constant": 10.079, "refractive_index": 2.49, "tauc_gap_ev": 1.816, "bulk_modulus_gpa": null, "shear_modulus_gpa": null, "electronic_dielectric_constant": 6.387, "hse06_gap_between_levels_at_gamma_ev": 2.058, "failures": [], "structure_relaxed_by_dft": {"cubic_cell_side_angstrom": 14.229, "positions_angstrom": {"S": [[8.062, 11.024, 9.46], [9.93, 13.409, 7.374], [10.8, 5.482, 13.364], [6.719, 12.812, 12.437], [4.77, 7.742, 12.144], [10.837, 4.242, 8.898], [11.006, 9.913, 11.627], [13.098, 6.468, 1.746], [12.938, 11.79, 2.7], [1.401, 6.82, 13.218], [6.511, 0.033, 4.146], [1.907, 8.103, 7.689], [2.23, 2.748, 2.013], [7.48, 3.984, 14.19], [6.473, 14.026, 7.702], [7.439, 11.019, 3.433], [6.077, 4.985, 1.051], [12.489, 10.718, 1.006], [10.714, 8.276, 3.659], [1.5, 4.412, 1.09], [11.186, 9.695, 7.664], [4.296, 4.839, 0.001], [9.245, 0.902, 13.659], [5.192, 2.749, 9.436], [6.971, 9.135, 4.091], [9.372, 11.147, 0.34], [3.876, 12.336, 3.488], [9.114, 12.081, 6.039], [14.042, 9.421, 0.608], [4.116, 13.755, 0.349], [9.281, 3.62, 7.683], [14.072, 2.006, 9.042], [5.955, 10.032, 0.357], [13.822, 8.141, 5.043], [7.79, 1.395, 4.962], [12.339, 0.256, 11.401], [3.251, 13.835, 2.204], [7.65, 6.598, 5.999], [13.134, 0.769, 1.507], [12.421, 12.993, 12.827], [10.948, 0.219, 4.369], [1.744, 3.145, 5.267], [10.019, 3.692, 5.726], [0.261, 2.961, 12.19], [1.152, 8.129, 11.665], [2.933, 9.306, 2.567], [13.743, 5.101, 7.023], [5.134, 9.151, 5.07], [14.085, 0.324, 5.885], [3.748, 8.061, 4.045], [3.807, 3.09, 7.947], [13.137, 5.292, 10.64], [14.176, 13.388, 2.247], [13.978, 10.438, 9.457], [2.866, 10.455, 13.844], [4.351, 3.356, 11.187], [2.307, 10.972, 3.552], [1.735, 1.71, 12.988], [9.41, 7.341, 2.365], [3.14, 3.269, 3.784]], "Sb": [[12.304, 6.457, 4.103], [8.605, 5.452, 12.344], [11.081, 6.551, 7.941], [10.454, 7.734, 0.117], [11.635, 11.142, 9.618], [8.273, 13.459, 9.194], [3.38, 6.734, 9.112], [8.067, 4.707, 4.534], [10.075, 12.109, 12.455], [0.636, 4.424, 9.059], [7.088, 12.137, 0.684], [12.405, 2.032, 3.535], [1.265, 6.566, 5.904], [7.085, 5.94, 8.31], [7.006, 1.0, 12.592], [8.718, 9.698, 7.492], [6.59, 12.378, 5.76], [4.853, 10.203, 12.394], [3.664, 7.264, 0.012], [8.679, 1.503, 1.792], [0.687, 10.364, 12.712], [0.479, 12.719, 8.942]], "Se": [[5.595, 8.059, 8.757], [8.029, 7.707, 13.364], [8.979, 7.497, 9.328], [3.061, 1.385, 11.31], [13.476, 4.349, 1.268], [5.415, 1.384, 0.406], [12.449, 2.171, 12.529], [2.015, 12.088, 6.95], [4.196, 5.129, 7.141], [1.878, 1.035, 6.111], [10.539, 3.29, 2.243], [6.467, 3.046, 5.744], [4.257, 12.914, 9.482], [2.296, 12.622, 10.832], [3.823, 11.093, 8.103], [12.783, 1.612, 7.37], [12.713, 7.268, 9.809], [10.065, 13.645, 2.526]]}}, "notes_on_the_results": {"why_null": "Values of youngs_modulus_gpa, bulk_modulus_gpa and shear_modulus_gpa that aren't known to be sound are left out."}, "run_times": ["melt and quench on a learned NEP in LAMMPS, and an anneal on PET-MAD-S 1.6, of which only 4 hot melts are used here, 6 runs (100 atoms): 814 to 1,200 s each on 4 vCPUs (AMD EPYC, Intel Xeon).", "r²SCAN+rVV10 dynamics in the DFT code, for one of a quench's four stages, 16 runs (100 atoms): 250 to 440 s each on one H100.", "r²SCAN+rVV10 relaxation, 4 runs (100 atoms): 88 to 147 s each on 8 vCPUs (AMD EPYC).", "r²SCAN optical spectrum and HSE06 levels in the DFT code, 4 runs (100 atoms): 71 to 266 s each on 16 vCPUs (AMD EPYC, Intel Xeon).", "r²SCAN+rVV10 elastic constants in the DFT code, with the ions' moves proposed by the learned potential PET-MAD-S 1.6, 4 runs (100 atoms): 233 to 350 s each on 16 vCPUs (AMD EPYC, Intel Xeon).", "r²SCAN response to a field in the DFT code, 4 runs (100 atoms): 18 to 23 s each on one H100.", "r²SCAN+rVV10 force constants in the DFT code, along moves proposed by the learned potential PET-MAD-S 1.6, 4 runs (100 atoms): 131 to 215 s each on 16 vCPUs (AMD EPYC)."]}